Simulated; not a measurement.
{"formula": "MnCoRuZn", "space_group": "F-43m", "property": "Bader charges", "method": {"name": "r²SCAN, with Bader's analysis of the density", "program": "our DFT code", "known_error": "In our tests on over 100 crystals, our DFT code's and VASP's mean charges of an element differed by 0.01 e in the median, and by about 0.3 e at most, in perchlorates, where our DFT code's match a calculation with all the electrons."}, "notes": ["A Bader charge is not an oxidation state: in a salt it's usually smaller, and in an alloy it also counts how the atoms share the space.", "Our own script averages the atoms' charges, and gives any maximum of the density on a bond between two like atoms of a non-metal or metalloid to those atoms.", "Electrons between the atoms, as in an electride, count as an atom's unless the density has a maximum there.", "The remaining notes are on the crystal's structure and ground state.", "r²SCAN puts the magnetic metals Cr, Fe and Co too low in energy beside many of their compounds, so one that has been made can seem unstable, most of all where that element is among its competing phases.", "r²SCAN can give a metal moments that are too large, or that the real one lacks, and can choose the wrong order."], "caution": "The crystal's structure or ground state is in some doubt; see the notes after the results.", "values": {"mean_charges_e": {"Mn": 0.61, "Co": -0.09, "Ru": -0.7, "Zn": 0.19}, "mean_basin_volumes_Å3": {"Mn": 10.5, "Co": 12.1, "Ru": 16.8, "Zn": 11.0}}, "structure": {"cell": {"a": 5.866}, "sites": [["Mn", "4a", 0, 0, 0], ["Co", "4c", 0.25, 0.25, 0.25], ["Ru", "4d", 0.75, 0.75, 0.75], ["Zn", "4b", 0.5, 0.5, 0.5]], "relaxed_in": "r²SCAN", "starting_structure": "a calculated one from the Open Quantum Materials Database"}, "ground_state": {"method": "r²SCAN", "program": "our DFT code", "energy_above_hull_meV_per_atom": 137, "magnetic_order": "antiferromagnetic"}, "notes_on_the_results": {"notes": ["The remaining notes are on the crystal's structure and ground state.", "In its magnetic order, a distortion strains the crystal by up to 0.9% and shifts atoms by up to 0.03 Å, which is averaged out in the structure that is given."]}, "run_times": {"this_property": ["Our DFT code, r²SCAN single point with Bader charges (8 atoms, 864 k-points, spin-polarised): 1.8 min on 4 vCPUs (Intel Xeon)."]}}